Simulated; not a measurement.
{"series": "Knocking atoms off bare Ge(100), with buckled dimers (p(2×2)), then modified (added Cl: 12 in the cell, or 9.4 per nm²), along the normal", "what_changes": "the kicked atoms", "about": "These values are gathered from the members' own records, and the series may have further members that aren't given here. A pair of members is compared in the methods that have both. The methods disagree on it if two put it in opposite orders, each by more than any stated margin, and it's otherwise too close to tell if one is within that margin. Signs are counted likewise. A percentage is null where the mean size is within the margin. Agreement between methods doesn't show that they're right.", "quantities": [{"quantity": "the least kick that takes it off, in eV", "methods_and_checks": ["Molecular dynamics in r²SCAN in VASP, on few k-points, with each threshold found to within 3%. Where surfaces are compared, each has one site, chosen for its few bonds to the host, and beside a foreign atom if any is. It needn't be the easiest site. A group's atoms all get the same velocity, and the threshold for a recoil of just one of them could be quite different. A sample was searched again in other functionals. Three thresholds in r²SCAN were checked against electron-beam damage. A threshold's largest part is the energy to free an atom, which was checked by 24 elements' cohesive energies, without zero-point or spin–orbit terms. In r²SCAN those are a mean of 0.36 eV (6%) off, and the differences between elements 0.51 eV (25%), of which 94% have the right sign. The three thresholds meet the marks that were set beforehand, but those differences miss theirs, of 20%, so a comparison between elemental solids is rough."], "members": [{"member": "Cl from atom 72, with 1 bond to Ge", "note": "Cl₂Ge leaves. Its own record lists doubts.", "r²SCAN": 3.81}, {"member": "GeCl₃ from atom 65, with 1 bond to Ge", "note": "Its own record lists doubts.", "r²SCAN": 2.66}]}, {"quantity": "the frozen removal energy, in eV", "methods_and_checks": ["In VASP, on few k-points. The energy to take the kicked atoms far away with every atom frozen, theirs and the slab's, as single points on the r²SCAN structure. The slab and the free atoms are each neutral, and each the lowest that a few starting spins led to. The other methods start from r²SCAN's electronic states, and only rVV10 has long-range dispersion. Nothing relaxes, so it's more than a desorption energy. It can't be measured."], "members": [{"member": "Cl from atom 72, with 1 bond to Ge", "note": "Its own record lists doubts.", "r²SCAN": 3.46, "r²SCAN+rVV10": 3.56, "PBEsol": 3.69, "RPBE": 3.11, "HSE06": 3.45}, {"member": "GeCl₃ from atom 65, with 1 bond to Ge", "note": "Its own record lists doubts.", "r²SCAN": 2.15, "r²SCAN+rVV10": 2.54, "PBEsol": 2.14, "RPBE": 1.34, "HSE06": 1.99}], "agreement": {"margin": 0.1, "all methods": {"on_each_member's_sign": {"agree": 2, "disagree": 0}, "on_each_pair's_order": {"agree": 1, "disagree": 0}}, "r²SCAN+rVV10 against r²SCAN": {"on_each_member's_sign": {"agree": 2, "disagree": 0}, "on_each_pair's_order": {"agree": 1, "disagree": 0}, "mean_difference": 0.245, "mean_absolute_difference_as_percent_of_the_mean_size": 8.7, "mean_absolute_difference_in_changes_between_members_as_percent_of_their_mean_size": 22.1}, "PBEsol against r²SCAN": {"on_each_member's_sign": {"agree": 2, "disagree": 0}, "on_each_pair's_order": {"agree": 1, "disagree": 0}, "mean_difference": 0.11, "mean_absolute_difference_as_percent_of_the_mean_size": 4.3, "mean_absolute_difference_in_changes_between_members_as_percent_of_their_mean_size": 18.3}, "RPBE against r²SCAN": {"on_each_member's_sign": {"agree": 2, "disagree": 0}, "on_each_pair's_order": {"agree": 1, "disagree": 0}, "mean_difference": -0.58, "mean_absolute_difference_as_percent_of_the_mean_size": 20.7, "mean_absolute_difference_in_changes_between_members_as_percent_of_their_mean_size": 35.1}, "HSE06 against r²SCAN": {"on_each_member's_sign": {"agree": 2, "disagree": 0}, "on_each_pair's_order": {"agree": 1, "disagree": 0}, "mean_difference": -0.085, "mean_absolute_difference_as_percent_of_the_mean_size": 3.0, "mean_absolute_difference_in_changes_between_members_as_percent_of_their_mean_size": 11.5}}}]}